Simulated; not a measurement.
{"formula": "Ti6VIr5", "space_group": "Cmmm", "property": "electric field gradients and quadrupole couplings", "method": {"name": "r²SCAN", "program": "dft", "known_error": "These runs use's own PAW data, which differ from the ground state's."}, "notes": ["The gradients are for atoms at rest. Vzz is the tensor's principal value of largest size. A coupling is the size of eQVzz/h, for the isotope's tabulated quadrupole moment Q (Stone, IAEA, INDC(NDS)-0833, 2021). A site's number counts its element's sites in the structure's order.", "Spin–orbit coupling is left out, which can move the gradients at and beside Ir. In our tests it moved some heavy elements' by next to nothing, and Bi's in Bi₂Se₃ by over half."], "caution": "Some of these results are doubtful; see the notes after them.", "values": {"sites": {"Ti1": {"Vzz_1e21_V_per_m2": -0.45, "asymmetry": 0.34, "isotope": "49Ti", "quadrupole_coupling_size_MHz": 2.68, "highest_NQR_line_MHz": 0.568}, "Ti2": {"Vzz_1e21_V_per_m2": -0.63, "asymmetry": 0.3, "isotope": "49Ti", "quadrupole_coupling_size_MHz": 3.73, "highest_NQR_line_MHz": 0.793}, "V": {"Vzz_1e21_V_per_m2": 1.67, "asymmetry": 0.02, "isotope": "51V", "quadrupole_coupling_size_MHz": 2.1, "highest_NQR_line_MHz": 0.451}, "Ir1": {"Vzz_1e21_V_per_m2": -17.1, "asymmetry": 0.02, "Vzz_axis": "along c", "isotope": "191Ir", "quadrupole_coupling_size_MHz": 338, "highest_NQR_line_MHz": 169}, "Ir2": {"Vzz_1e21_V_per_m2": 19.2, "asymmetry": 0.03, "Vzz_axis": "along c", "isotope": "191Ir", "quadrupole_coupling_size_MHz": 379, "highest_NQR_line_MHz": 190}, "Ir3": {"Vzz_1e21_V_per_m2": 3.71, "asymmetry": 0.07, "Vzz_axis": "along c", "isotope": "191Ir", "quadrupole_coupling_size_MHz": 73.2, "highest_NQR_line_MHz": 36.6}}}, "structure": {"cell": {"a": 4.294, "b": 12.875, "c": 6.398}, "sites": [["Ti", "4k", 0, 0, 0.2429], ["Ti", "8n", 0, 0.3354, 0.245], ["V", "2b", 0.5, 0, 0], ["Ir", "2c", 0.5, 0, 0.5], ["Ir", "4i", 0, 0.1675, 0], ["Ir", "4j", 0, 0.1674, 0.5]], "relaxed_in": "r²SCAN", "starting_structure": "a calculated one from the Alexandria database"}, "ground_state": {"method": "r²SCAN", "program": "dft", "energy_above_hull_meV_per_atom": 13, "magnetic_order": "none"}, "notes_on_the_results": {"notes": ["At Ir3, a coarser mesh of k-points changes the gradient by 7%.", "By Löwdin's projections in the DFT code, Ir1's d orbitals hold 7.97 electrons, and dxy + dx²−y² − (dxz + dyz)/2 − dz² is 0.00, with z along the axis of Vzz; Ir2's d orbitals hold 7.97 electrons, and dxy + dx²−y² − (dxz + dyz)/2 − dz² is −0.08, with z along the axis of Vzz; Ir3's d orbitals hold 8.04 electrons, and dxy + dx²−y² − (dxz + dyz)/2 − dz² is −0.08, with z along the axis of Vzz. These counts move charge from anions to cations, so they compare only between sites with like neighbours, and to about 0.03 electron. A positive imbalance makes Vzz more positive, but uneven p orbitals, which aren't counted, often outweigh it.", "The gradient at Ir1, Ir2 and Ir3 is less sure than the known error says.", "At Ti1, Ti2 and V, a coarser mesh of k-points may change the gradient by up to a quarter, or by 0.04 × 10²¹ V/m² where it is small."]}, "run_times": {"this_property": ["r²SCAN single point with electric field gradients (12 atoms, 1,050 k-points): 1.8 min on 4 vCPUs (Intel Xeon).", "r²SCAN single point with electric field gradients on a coarser k-mesh as a check (12 atoms, 480 k-points): 34 s on 4 vCPUs (Intel Xeon).", "r²SCAN single point (12 atoms, 480 k-points): 1.8 min on 4 vCPUs (Intel Xeon).", "Together these used 17 vCPU-minutes."]}}